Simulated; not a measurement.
{"formula": "CaMg(TeO3)2", "space_group": "C2/c", "property": "elastic stiffness", "method": {"name": "r²SCAN, from the stresses under strains of about 1% with the atoms relaxed, at 0 K", "program": "dft", "known_error": "In our tests of r²SCAN on semiconductors and insulators without moments, the bulk modulus was typically 6% from the measured one (167 crystals), and the shear modulus 4%, mostly too high (57)."}, "notes": ["The constants are the independent ones, in Voigt's notation, with x along a and y in the plane of a and b.", "The first three moduli are a polycrystal's, as Hill's means of Reuss's and Voigt's bounds, and they give the sound speeds and the Debye temperature. The hydrostatic bulk modulus is a single crystal's, in the limit of zero pressure. The minimum conductivity is Cahill's estimate of what vibrations alone would carry in the same solid fully disordered, at high temperature, and isn't the crystal's.", "An elastically stable crystal can still have unstable vibrations.", "The values leave out spin–orbit coupling.", "The remaining notes are on the crystal's structure and ground state.", "The gap in r²SCAN is typically 20 to 30% too narrow, by our tests."], "caution": "Some of these results are doubtful; see the notes after them.", "structure": {"cell": {"a": 10.195, "b": 10.323, "c": 7.005, "beta": 116.17}, "sites": [["Ca", "4e", 0, 0.0597, 0.25], ["Mg", "4e", 0, 0.7418, 0.25], ["Te", "8f", 0.1951, 0.3622, 0.2709], ["O", "8f", 0.099, 0.1207, 0.6469], ["O", "8f", 0.1288, 0.367, 0.9789], ["O", "8f", 0.1912, 0.1829, 0.301]], "relaxed_in": "r²SCAN", "starting_structure": "a calculated one from the Alexandria database"}, "values": {"bulk_modulus_GPa": 39.0, "shear_modulus_GPa": 18.7, "young_modulus_GPa": 48.4, "poisson_ratio": 0.29, "elastically_stable": true, "elastic_constants_GPa": {"C11": 57.3, "C12": 33.5, "C13": 15.1, "C22": 65.6, "C23": 21.5, "C33": 92.5, "C44": 8.5, "C55": 25.7, "C66": 27.3, "C15": -3.7, "C25": 0.2, "C35": 15.5, "C46": -5.1}, "density_g_per_cm3": 4.17, "hydrostatic_bulk_modulus_GPa": 38.5, "bulk_modulus_bounds_GPa": [38.5, 39.5], "shear_modulus_bounds_GPa": [15.4, 22.0], "universal_anisotropy_index": 2.2, "bulk_over_shear_modulus": 2.08, "young_moduli_along_x_y_z_GPa": [39.1, 44.2, 75.1], "linear_compressibilities_along_x_y_z_per_TPa": [11.1, 7.01, 7.92], "longitudinal_sound_speed_km_per_s": 3.91, "transverse_sound_speed_km_per_s": 2.12, "mean_sound_speed_km_per_s": 2.36, "debye_temperature_K": 276, "minimum_lattice_thermal_conductivity_W_per_m_K": 0.7}, "ground_state": {"method": "r²SCAN", "program": "dft", "energy_above_hull_meV_per_atom": 95, "magnetic_order": "none"}, "notes_on_the_results": {"notes": ["The crystal is so anisotropic that its polycrystal's shear modulus, and what follows from that, is only a rough guide."]}, "run_times": {"this_property": ["r²SCAN relaxation in a fixed cell for the elastic constants, 9 runs (20 atoms, 60 k-points): from 17 s (3 steps) to 38 s (6 steps) on 16 vCPUs (Intel Xeon), summing to 3.8 min."]}}